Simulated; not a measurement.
{"defect": "a vacancy of O", "place": "8.6 Å from the electrode's outer plane at interface 2, in the orthorhombic Hf₀.₅Zr₀.₅O₂", "stack": "orthorhombic Hf₀.₅Zr₀.₅O₂ between TiN(111) electrodes", "series": ["A vacancy of O (3-fold in the interior), in a stack of orthorhombic Hf₀.₅Zr₀.₅O₂ between TiN(111) electrodes, by its depth", "A vacancy of O in the middle of the oxide, for orthorhombic Hf₀.₅Zr₀.₅O₂ between electrodes, by the electrode"], "model": "The clean cell has 356 atoms and an area of 160 Å², with sides of 15.2 and 10.5 Å. It repeats the electrode and the oxide with no vacuum, so it's a shorted capacitor with two interfaces, whose outer planes of metal are 17.9 Å apart. The electrode is 7 atomic planes of rock-salt TiN(111), ending in Ti. It's strained by +1.6% and +1.3% in the plane, to fit the oxide, which has r²SCAN's lattice. The oxide has its exact formula, with no further oxygen for the electrode. Its interior is polarised across the layers, from interface 2 towards interface 1, and its planes of Hf and Zr alternate. From interface 1 to 2, its planes of 12 cations have 12, 24, 24, 24, 24, 24 and 12 O atoms before, between and after them. The learned potential PET-MAD annealed its faces from 2200 K, with springs that kept the electrode whole and the layers from mixing. r²SCAN took the lowest of 3 such stacks, tried 28 local disturbances on it (none of the last round lowered it by over 0.06 eV), and relaxed its atoms and period. It is one model, and a real interface has many structures.", "method": "Plane-wave PAW DFT, with waves that fade out about a cutoff of 510 eV and end at 561, a shifted 2×2×1 k-mesh and 0.2 eV of Gaussian smearing, extrapolated to none. The meta-GGA r²SCAN and the screened hybrid HSE06 each relaxed all the atoms, and the meta-GGA LAK is a single point on r²SCAN's structures. Each functional's last run had a search for lower electronic states, and a free spin unless a note says otherwise. A hybrid gives the oxide the widest gap of these, and is the least suited to the metal. The learned potential PET-MAD relaxed 8 starts at this site. r²SCAN relaxed 1 of the resulting forms and the unrelaxed site, and then the lowest with its ions moved as for a higher and a lower charge. HSE06 began from r²SCAN's lowest, from any near rival of another charge, from the unrelaxed site, and with those moves if a level lay near the Fermi level. Before r²SCAN's lowest form was chosen, another learned potential relaxed 64 distortions of the best so far, which gave no new form to try. The lattice is the clean stack's. Every formation energy includes r²SCAN's step to a 4×4×1 mesh, which is +0.01 eV. The oxide's band edges are its bulk's in the same functional, lined up by the potential at its inner atoms. The cell is neutral, so any charge on the defect comes from the electrodes, whose Fermi level sets it. Every value is for this cell's 6.3 × 10¹³ defects per cm², with no correction to a lone defect. Inside the oxide that density favours smaller charges, lowers a positive defect's levels and raises a negative one's. No value has vibrations or temperature.", "known_errors": "Against 10 measured barriers for electrons, in stacks with stoichiometric interfaces, HSE06 was 1.34 eV off on average (42% of their size), mostly too low. That failed our check, as it did no better between like cases than predicting no change. Against 8 measured barriers for electrons, in stacks with oxidised interfaces, HSE06 was 0.80 eV off on average (25% of their size), mostly too low. That failed our check, as it did no better between like cases than predicting no change. A defect's shift of the barrier had the measured sign in 9 of 9 cases in HSE06, as a median over sites, though 7 of those medians were under 0.1 eV. No formation energy or size of a shift was checked. Where this model's barriers differ from a real gate's, a defect inside the oxide can take another charge there, and its energy differs by about its charge times that. In r²SCAN, doubling the cell's area (at one k-point) lowered the formation energies of charged defects inside the oxide by 0.07 to 0.21 eV in HfO₂ (four cases, averaging 3.5% of their mean size) and by 0.4 to 0.5 eV in SiO₂ (three, 23%). It moved two in amorphous Al₂O₃ by −0.1 and +0.7 eV, the second of which had rebuilt the small cell's glass, and two at an interface by up to 0.06 eV. A harder search, from other random starts, agreed within 0.02 eV in 22 of 23 sampled cases, and lowered one O vacancy in a glass by 1.4 eV (23%). Both used only PET-MAD. Further starts from another learned potential lowered 5 of 50 cases by over 0.1 eV, by a median of 0.4 eV (19%) and up to 4.8, and the method says whether this case had those. No search annealed, so a lower form can still be missed, above all in a glass.", "notes": ["In LAK and r²SCAN the oxide's inner atoms hold a little charge at the Fermi level, in the tails of the electrode's states or in states of their own.", "With a free spin HSE06 makes a false magnet of this electrode (0.10 μB on its average atom), which its values here include.", "In LAK and r²SCAN the spins of far atoms differ from the clean stack's, which adds noise to that energy."], "conventions": "A formation energy exchanges atoms with O₂ molecules. Edges and peaks count from the Fermi level, and the near atoms' places from the defect, with z rising through the oxide from interface 1 to 2. The barrier runs from the Fermi level to the oxide's conduction edge, and HSE06's is for its own relaxed stack. The bands' shift fades towards a far electrode because the two are shorted. A peak is one in the density of Kohn–Sham states on the oxide's atoms near the defect, between −5 and +2.8 eV, and isn't a charge transition level. An orbital of both spins that lay wholly on those atoms would count as two states. The defect's charge state counts from the clean site, and is inferred from the count of electrons, the spin and the electrode's gain of Bader electrons, where those agree. Other charge states are given if they were found within 0.7 eV in r²SCAN, or 0.35 in HSE06. The electrode's gain is a tenth to four fifths of the charge, since the oxide's polarisation offsets part of it, and its outer layer can take part. The energy of moving this site's O atom elsewhere is the vacancy's formation energy plus that of the O in its new place, in a separate cell with r²SCAN's structure, so the two don't interact. A negative scavenging energy means that the electrode's interior would take it. An O that is added at the interface often takes another's site and pushes that one along it or into the oxide, so its energy depends on this model's structure.", "the_site_in_the_clean_stack_in_r²SCAN": [{"atom": "O256", "bonds_angstrom": ["Hf 2.04", "Zr 2.14", "Hf 2.15"], "bader_charge": -1.36}], "formation_energy_eV": {"HSE06": 6.42, "LAK": 6.6, "r²SCAN": 6.68}, "inferred_charge_state": {"HSE06": "0", "LAK": "not clear", "r²SCAN": "not clear"}, "scavenging_energies_eV": {"between the electrode's inner atoms": {"HSE06": 7.71, "LAK": 8.1, "r²SCAN": 7.82}, "in a vacancy of N that the electrode already has": {"HSE06": 2.05, "LAK": 1.84, "r²SCAN": 1.81}}, "moving_its_O_to_the_nearer_interface_eV": {"HSE06": 0.93, "LAK": 0.81, "r²SCAN": 0.84}, "electron_barrier_of_the_clean_interface_eV": {"HSE06": 0.81, "LAK": 0.54, "r²SCAN": 0.55}, "agreement_of_the_functionals": {"formation_energy": "the same sign in all, with a spread of 0.26 eV, or 4% of its mean size"}, "relaxed_structure": {"HSE06": {"bonds_angstrom": {"Hf268": {"O292": 2.09, "O248": 2.12, "O255": 2.13, "O282": 2.14, "O245": 2.22, "O284": 2.28}, "Zr232": {"O220": 2.05, "O246": 2.14, "O219": 2.16, "O206": 2.17, "O241": 2.2, "O209": 2.31}, "Hf265": {"O253": 2.02, "O241": 2.09, "O291": 2.1, "O279": 2.12, "O278": 2.24, "O244": 2.27}}, "distances_across_the_vacancy_angstrom": {"Zr232–Hf265": {"now": 3.47, "clean": 3.44}, "Hf268–Zr232": {"now": 3.71, "clean": 3.73}, "Hf268–Hf265": {"now": 3.75, "clean": 3.75}}, "largest_move_of_a_host_atom_angstrom": {"within 5 Å": 0.09, "beyond": 0.04}, "near_atoms_angstrom": {"Hf268": [1.61, -0.9, 0.8], "Zr232": [-1.04, -0.57, -1.77], "Hf265": [-1.07, 1.73, 0.83], "O241": [-2.32, 0.69, -0.49], "O255": [0.56, -2.57, 0.02], "O253": [0.59, 2.59, 0.06], "O245": [2.63, 0.65, -0.43], "O291": [-0.03, 1.17, 2.58], "O246": [-2.04, -1.95, -0.47], "O219": [-0.04, 1.15, -2.62], "O292": [0.56, -1.43, 2.53], "O220": [0.61, -1.48, -2.56], "Zr229": [1.57, 1.97, -1.69], "O278": [-2.39, 0.42, 2.09], "O282": [2.63, 0.44, 2.12], "O248": [2.97, -1.96, -0.43], "Hf264": [-3.38, -0.92, 0.79], "O244": [-2.04, 3.32, -0.46], "O206": [-2.44, 0.47, -3.08], "O284": [2.94, -2.19, 2.12], "O279": [-2.09, 3.06, 2.12], "O209": [-2.04, -2.19, -3.09]}}, "r²SCAN": {"bonds_angstrom": {"Hf268": {"O292": 2.09, "O248": 2.12, "O255": 2.13, "O282": 2.13, "O245": 2.21, "O284": 2.28}, "Zr232": {"O220": 2.05, "O246": 2.14, "O219": 2.16, "O206": 2.2, "O241": 2.21, "O209": 2.29}, "Hf265": {"O253": 2.02, "O241": 2.09, "O291": 2.1, "O279": 2.11, "O278": 2.25, "O244": 2.25}}, "distances_across_the_vacancy_angstrom": {"Zr232–Hf265": {"now": 3.48, "clean": 3.43}, "Hf268–Zr232": {"now": 3.71, "clean": 3.73}, "Hf268–Hf265": {"now": 3.76, "clean": 3.75}}, "largest_move_of_a_host_atom_angstrom": {"within 5 Å": 0.1, "beyond": 0.05}}}, "electrons": {"HSE06": {"oxide_edges_nearest_the_defect_in_the_clean_stack_eV": {"valence": -4.77, "conduction": 0.8}, "those_edges_as_the_layer_of_defects_shifts_them_eV": {"valence": -4.77, "conduction": 0.79}, "peaks_that_it_adds_in_that_gap": [{"eV": -1.45, "state": "filled", "states_on_the_near_atoms": 1.8, "mostly_on": ["Zr232", "Hf268", "Hf265"]}], "bader_electrons_gained_by_the_electrode": -0.01, "bader_charges": {"Hf268": 2.3, "Zr232": 2.27, "Hf265": 2.55}, "their_changes_from_the_clean_stack": {"Hf268": -0.48, "Zr232": -0.47, "Hf265": -0.24}, "spin_on_the_near_atoms_muB": 0.0, "shift_of_the_oxide's_bands_eV_by_distance_from_that_interface": {"3 Å": -0.01, "6 Å": -0.01, "9 Å": 0.0, "12 Å": 0.01, "14 Å": 0.01}}, "LAK": {"oxide_edges_nearest_the_defect_in_the_clean_stack_eV": {"valence": -4.06, "conduction": 0.52}, "those_edges_as_the_layer_of_defects_shifts_them_eV": {"valence": -4.08, "conduction": 0.5}, "peaks_that_it_adds_in_that_gap": [{"eV": -1.24, "state": "filled", "states_on_the_near_atoms": 1.8, "mostly_on": ["Zr232", "Hf268", "Hf265"]}], "bader_electrons_gained_by_the_electrode": -0.01, "bader_charges": {"Hf268": 2.25, "Zr232": 2.27, "Hf265": 2.56}, "their_changes_from_the_clean_stack": {"Hf268": -0.53, "Zr232": -0.46, "Hf265": -0.23}, "spin_on_the_near_atoms_muB": 0.0, "shift_of_the_oxide's_bands_eV_by_distance_from_that_interface": {"3 Å": -0.01, "6 Å": -0.02, "9 Å": -0.02, "12 Å": 0.0, "14 Å": 0.0}}, "r²SCAN": {"oxide_edges_nearest_the_defect_in_the_clean_stack_eV": {"valence": -3.93, "conduction": 0.52}, "those_edges_as_the_layer_of_defects_shifts_them_eV": {"valence": -3.95, "conduction": 0.5}, "peaks_that_it_adds_in_that_gap": [{"eV": -1.09, "state": "filled", "states_on_the_near_atoms": 1.7, "mostly_on": ["Zr232", "Hf268", "Hf265"]}], "bader_electrons_gained_by_the_electrode": 0.02, "bader_charges": {"Hf268": 2.25, "Zr232": 2.25, "Hf265": 2.49}, "their_changes_from_the_clean_stack": {"Hf268": -0.48, "Zr232": -0.44, "Hf265": -0.25}, "spin_on_the_near_atoms_muB": 0.0, "shift_of_the_oxide's_bands_eV_by_distance_from_that_interface": {"3 Å": 0.0, "6 Å": -0.01, "9 Å": -0.02, "12 Å": 0.0, "14 Å": 0.0}}}, "run_times": ["search of the defect's forms with the learned potential PET-MAD, 5 runs (355 to 357 atoms): 161 to 655 s each on 16 vCPUs (AMD EPYC, Intel Xeon).", "relaxation with r²SCAN (356 atoms): 15 s on one H200.", "single point with r²SCAN, 6 runs (355 to 357 atoms): 1,737 to 3,450 s each on 32 vCPUs (AMD EPYC, Intel Xeon).", "relaxation with r²SCAN, 19 runs (355 to 357 atoms): 1,310 to 5,682 s each on 32 vCPUs (AMD EPYC, Intel Xeon).", "relaxations with a learned potential, and not DFT, 5 runs (355 to 357 atoms): 7 to 16 s each on one shared H100.", "single point with r²SCAN, 6 runs (355 to 357 atoms): 118 to 243 s each on one H200.", "single point with HSE06, 8 runs (355 to 357 atoms): 126 to 2,699 s each on one H200.", "relaxation with HSE06, 4 runs (355 to 356 atoms): 241 to 368 s each on one H200.", "single point with LAK, 6 runs (355 to 357 atoms): 2,489 to 8,425 s each on 32 vCPUs (AMD EPYC, Intel Xeon).", "survey of an interstitial's places with the learned potential PET-MAD, 2 runs (357 atoms): 320 to 595 s each on 16 vCPUs (AMD EPYC).", "single point with PBEsol, 5 runs (355 to 357 atoms): 561 to 2,177 s each on 32 vCPUs (AMD EPYC, Intel Xeon)."]}